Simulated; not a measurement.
{"formula": "C7H14BrNO", "space_group": "P-1", "property": "orbital make-up of the electronic states", "method": {"name": "r²SCAN+rVV10, with Löwdin's projections of the states", "program": "our DFT code", "known_error": "In our tests on 61 crystals, our DFT code and VASP agreed within 0.05 eV on a centre and 1 point on a share nine times in ten, but another choice of orbitals often changes a share by 10 to 60% of itself, and typically moves a centre by 0.1 eV, or by 0.3 for an early metal's d and 0.7 for a metal's p."}, "notes": ["Our DFT code projects the states on free atoms' orbitals, made orthogonal by Löwdin's method, and our own script averages over energy, so counts and shares are approximate.", "A shell's centre is the mean energy of the middle 80% of its filled states, over all its element's atoms, and its marks are the means around their 10% and 90% points. Its count includes its share of the bonds, so a formally empty shell has one too.", "Energies are from the valence-band top, and states are counted down to −12 eV. A shell may have gaps between its marks, so its centre is a mean and needn't be a level. Weight in a distant band can pull a mark far out, and the centre too.", "The shares of the highest filled and the lowest empty state are means over any states that are degenerate with them. Those within 0.3 eV can differ, since a flatter band nearby can outweigh that state.", "The rest of the states lies in shells that aren't named, such as most elements' outer s, or in no orbital, as between the atoms.", "These states are calculated without spin–orbit coupling, which would split Br 4p.", "The remaining notes are on the crystal's structure and ground state.", "In a crystal of molecules, the gap in r²SCAN+rVV10 was typically 35 to 45% narrower than by G₀W₀ in our tests."], "caution": "Some of these results are doubtful; see the notes after them.", "structure": {"cell": {"a": 7.273, "b": 7.72, "c": 8.375, "alpha": 67.62, "beta": 84.84, "gamma": 88.44}, "sites": [["C", "2i", 0.1623, 0.2636, 0.4588], ["C", "2i", 0.1889, 0.1025, 0.2504], ["C", "2i", 0.2161, 0.1303, 0.9433], ["C", "2i", 0.2209, 0.4487, 0.1494], ["C", "2i", 0.2344, 0.4285, 0.4914], ["C", "2i", 0.2912, 0.6042, 0.1962], ["C", "2i", 0.2927, 0.0985, 0.09], ["H", "2i", 0.0135, 0.2725, 0.4479], ["H", "2i", 0.0406, 0.1193, 0.2378], ["H", "2i", 0.0706, 0.1635, 0.9316], ["H", "2i", 0.0721, 0.4595, 0.1369], ["H", "2i", 0.1642, 0.4341, 0.6098], ["H", "2i", 0.1961, 0.1304, 0.5597], ["H", "2i", 0.2151, 0.9764, 0.3633], ["H", "2i", 0.2632, 0.7386, 0.095], ["H", "2i", 0.2953, 0.1202, 0.8311], ["H", "2i", 0.2924, 0.4508, 0.0288], ["H", "2i", 0.3833, 0.4125, 0.5066], ["H", "2i", 0.3958, 0.25, 0.3005], ["H", "2i", 0.4412, 0.591, 0.2057], ["H", "2i", 0.4392, 0.0678, 0.0985], ["O", "2i", 0.201, 0.6017, 0.3548], ["N", "2i", 0.2521, 0.2644, 0.2906], ["Br", "2i", 0.3077, 0.7666, 0.7107]], "relaxed_in": "r²SCAN+rVV10", "starting_structure": "a measured one from the Crystallography Open Database"}, "values": {"filled_shells": {"C 2p": {"electrons_per_atom": 2.9, "centre_eV": -5.17, "lower_mark_eV": -8.9, "upper_mark_eV": -1.9}, "H 1s": {"electrons_per_atom": 0.7, "centre_eV": -5.61, "lower_mark_eV": -10.5, "upper_mark_eV": -2.8}, "O 2p": {"electrons_per_atom": 4.5, "centre_eV": -3.67, "lower_mark_eV": -8.8, "upper_mark_eV": -0.7}, "N 2p": {"electrons_per_atom": 3.3, "centre_eV": -7.23, "lower_mark_eV": -11.2, "upper_mark_eV": -3.2}, "Br 4p": {"electrons_per_atom": 5.7, "centre_eV": -0.22, "lower_mark_eV": -0.9, "upper_mark_eV": 0.0}}, "shares_within_0.3_eV_of_the_valence_band_top_percent": {"Br 4p": 87, "C 2p": 5, "O 2p": 4, "H 1s": 1, "N 2p": 1, "the rest": 1}, "shares_within_0.3_eV_of_the_conduction_band_bottom_percent": {"C 2p": 83, "H 1s": 3, "N 2p": 2, "Br 4p": 1, "the rest": 11}, "shares_of_the_highest_filled_state_percent": {"Br 4p": 84, "C 2p": 5, "N 2p": 4, "O 2p": 3, "H 1s": 2, "the rest": 1}, "shares_of_the_lowest_empty_state_percent": {"C 2p": 84, "H 1s": 3, "N 2p": 1, "the rest": 12}}, "ground_state": {"method": "r²SCAN+rVV10", "program": "our DFT code", "energy_above_hull_meV_per_atom": 183, "magnetic_order": "none"}, "notes_on_the_results": {"notes": ["What a shell has below the lowest energy that is counted, as in the 2s bands of N, O and F, is left out, so its count can be short. That limit may run through a band here, so the marks and centres of H 1s and N 2p may depend on it.", "The remaining notes are on the crystal's structure and ground state.", "Its volume ends 8% smaller than in the measured structure from which it began. The calculation leaves out thermal and zero-point expansion."]}, "run_times": {"this_property": ["Our DFT code, r²SCAN+rVV10 single point with density of states (48 atoms, 4×4×4 k-mesh, 448-point k-mesh for the density of states): 79 s on 16 vCPUs (AMD EPYC)."]}}